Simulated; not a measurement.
{"formula": "Y2ScMgN", "space_group": "P4/mmm", "property": "plasma frequency and Fermi velocity", "method": {"name": "r²SCAN", "program": "The DFT code and BoltzTraP2 26.3.1", "known_error": "In our tests on 28 metals, its plasma frequencies missed the measured ones by 13% in the median and were mostly too high, most of all in the magnets Fe and FeSn, at 1.7 and 2.6 times the measured."}, "notes": ["BoltzTraP2 interpolated the bands from 189 irreducible k-points. The sums over the Fermi surface are at 300 K, without spin–orbit coupling. The plasma frequency is Drude's, unscreened. All electrons are taken to have one mean free path λ, which isn't calculated. Correlations that make electrons heavier are left out."], "structure": {"cell": {"a": 4.956, "c": 4.394}, "sites": [["Y", "2e", 0, 0.5, 0.5], ["Sc", "1a", 0, 0, 0], ["Mg", "1c", 0.5, 0.5, 0], ["N", "1b", 0, 0, 0.5]], "relaxed_in": "r²SCAN", "starting_structure": "a calculated one from the Alexandria database"}, "values": {"plasma_frequency_eV": 2.41, "rms_fermi_velocity_1e5_m_per_s": 2.87, "resistivity_times_mean_free_path_1e-16_ohm_m2": 25.7, "lowest_plasma_frequency_eV": 2.33, "highest_plasma_frequency_eV": 2.56, "resistivity_times_mean_free_path_along_best_axis_1e-16_ohm_m2": 24.4, "resistivity_times_mean_free_path_along_worst_axis_1e-16_ohm_m2": 26.4}, "ground_state": {"method": "r²SCAN", "program": "dft", "energy_above_hull_meV_per_atom": 61, "magnetic_order": "none"}, "notes_on_the_results": {"notes": ["The plasma frequency is 2.33 eV in the ab plane and 2.56 along c, with a root mean square of 2.41. On their own k-mesh, these sums have 0.58 states per eV and atom at the Fermi level.", "The resistivity times λ is 26.4 × 10⁻¹⁶ Ω m² in the ab plane and 24.4 along c, with a harmonic mean of 25.7."]}, "run_times": {"this_property": ["r²SCAN single point with band energies, 3 runs (5 atoms, 384 k-points): from 11 s (bands at 80 k-points) to 13 s (bands at 320 k-points) on 4 vCPUs (AMD EPYC), summing to 36 s.", "BoltzTraP2, band interpolation and Boltzmann transport, 2 runs (5 atoms, 5 bands): 3 s (80 irreducible k-points) and 4 s (189 irreducible k-points) on 4 vCPUs (AMD EPYC).", "Together these used 2.9 vCPU-minutes."]}}